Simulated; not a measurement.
{"series": "on α-cristobalite SiO₂(101) with 4.9 single silanols per nm²: first LaL₃ binds at O–H and loses L as HL; and in this step O₃ adds across a C–C bond of the grafted group's L", "what_changes": "the ligand L", "about": "These values are gathered from the members' own records, and the series may have further members that aren't given here. A pair of members is compared in the methods that have both. The methods disagree on it if two put it in opposite orders, each by more than any stated margin, and it's otherwise too close to tell if one is within that margin. Signs are counted likewise. A percentage is null where the mean size is within the margin. Agreement between methods doesn't show that they're right.", "quantities": [{"quantity": "the saddle's energy from the gas, in eV", "methods_and_checks": [{"for": ["Cp"], "about": "Plane-wave PAW DFT on slabs in the DFT code, with no zero-point terms. A learned potential proposed the structures, r²SCAN+rVV10 converged them, and any other method is a single point on those. This sort of step hasn't been checked against measurements. Where 17 of our saddles' energies from the gas were set against experiments, mostly for small molecules on silicon and metals, r²SCAN+rVV10 was off by 0.38 eV on average (70% of their mean size), and too low in 16. On the same structures the error was 0.30 eV (55%) in rev-vdW-DF2, 0.28 eV (51%) in RPBE. RPBE has no dispersion term, so can put a state that dispersion binds, as it does a large adsorbed molecule, far too high. The methods' agreement is therefore also counted without it."}, {"for": ["iPrCp"], "about": "Plane-wave PAW DFT on slabs in the DFT code, with no zero-point terms. A learned potential proposed the structures, r²SCAN+rVV10 converged them, and any other method is a single point on those. This sort of step hasn't been checked against measurements. Where 17 of our saddles' energies from the gas were set against experiments, mostly for small molecules on silicon and metals, r²SCAN+rVV10 was off by 0.38 eV on average (70% of their mean size), and too low in 16. On the same structures the error was 0.30 eV (55%) in rev-vdW-DF2, 0.28 eV (51%) in RPBE. RPBE has no dispersion term, so can put a state that dispersion binds, as it does a large adsorbed molecule, far too high. The methods' agreement is therefore also counted without it. A value “on a cluster” is a hybrid's on the slab, corrected to the named method on a cluster that is cut from it, and so isn't independent of that hybrid's."}], "members": [{"member": "Cp", "note": "Its own record lists a doubt.", "r²SCAN+rVV10": -0.25, "HSE06-D3(BJ)": 0.05, "rev-vdW-DF2": -0.25, "RPBE": 0.33}, {"member": "iPrCp", "note": "Its own record lists a doubt.", "r²SCAN+rVV10": -0.02, "HSE06-D3(BJ)": 0.37, "rev-vdW-DF2": 0.0, "RPBE": 0.58}], "agreement": {"margin": 0.03, "all methods but RPBE": {"on_each_member's_sign": {"agree": 0, "disagree": 1, "too_close_to_tell": 1}, "on_each_pair's_order": {"agree": 1, "disagree": 0}}, "all methods": {"on_each_member's_sign": {"agree": 0, "disagree": 1, "too_close_to_tell": 1}, "on_each_pair's_order": {"agree": 1, "disagree": 0}}, "HSE06-D3(BJ) against r²SCAN+rVV10": {"on_each_member's_sign": {"agree": 0, "disagree": 1, "too_close_to_tell": 1}, "on_each_pair's_order": {"agree": 1, "disagree": 0}, "mean_difference": 0.345, "mean_absolute_difference_as_percent_of_the_mean_size": 255.6, "mean_absolute_difference_in_changes_between_members_as_percent_of_their_mean_size": 39.1}, "rev-vdW-DF2 against r²SCAN+rVV10": {"on_each_member's_sign": {"agree": 1, "disagree": 0, "too_close_to_tell": 1}, "on_each_pair's_order": {"agree": 1, "disagree": 0}, "mean_difference": 0.01, "mean_absolute_difference_as_percent_of_the_mean_size": 7.4, "mean_absolute_difference_in_changes_between_members_as_percent_of_their_mean_size": 8.7}, "RPBE against r²SCAN+rVV10": {"on_each_member's_sign": {"agree": 0, "disagree": 1, "too_close_to_tell": 1}, "on_each_pair's_order": {"agree": 1, "disagree": 0}, "mean_difference": 0.59, "mean_absolute_difference_as_percent_of_the_mean_size": 437.0, "mean_absolute_difference_in_changes_between_members_as_percent_of_their_mean_size": 8.7}}}, {"quantity": "the adsorption energy, in eV", "methods_and_checks": [{"for": ["Cp"], "about": "Plane-wave PAW DFT on slabs in the DFT code, with no zero-point terms. A learned potential proposed the structures, r²SCAN+rVV10 converged them, and any other method is a single point on those. This sort of step hasn't been checked against measurements. Where 17 of our saddles' energies from the gas were set against experiments, mostly for small molecules on silicon and metals, r²SCAN+rVV10 was off by 0.38 eV on average (70% of their mean size), and too low in 16. On the same structures the error was 0.30 eV (55%) in rev-vdW-DF2, 0.28 eV (51%) in RPBE. RPBE has no dispersion term, so can put a state that dispersion binds, as it does a large adsorbed molecule, far too high. The methods' agreement is therefore also counted without it."}, {"for": ["iPrCp"], "about": "Plane-wave PAW DFT on slabs in the DFT code, with no zero-point terms. A learned potential proposed the structures, r²SCAN+rVV10 converged them, and any other method is a single point on those. This sort of step hasn't been checked against measurements. Where 17 of our saddles' energies from the gas were set against experiments, mostly for small molecules on silicon and metals, r²SCAN+rVV10 was off by 0.38 eV on average (70% of their mean size), and too low in 16. On the same structures the error was 0.30 eV (55%) in rev-vdW-DF2, 0.28 eV (51%) in RPBE. RPBE has no dispersion term, so can put a state that dispersion binds, as it does a large adsorbed molecule, far too high. The methods' agreement is therefore also counted without it. A value “on a cluster” is a hybrid's on the slab, corrected to the named method on a cluster that is cut from it, and so isn't independent of that hybrid's."}], "members": [{"member": "Cp", "note": "Its own record lists a doubt.", "r²SCAN+rVV10": -0.55, "HSE06-D3(BJ)": -0.06, "rev-vdW-DF2": -0.49, "RPBE": 0.05}, {"member": "iPrCp", "note": "Its own record lists a doubt. In its adsorbed state the surface is already a radical, so the gas has begun to react.", "r²SCAN+rVV10": -0.91, "HSE06-D3(BJ)": -0.64, "rev-vdW-DF2": -0.81, "RPBE": -0.32}], "agreement": {"margin": 0.03, "all methods but RPBE": {"on_each_member's_sign": {"agree": 2, "disagree": 0}, "on_each_pair's_order": {"agree": 1, "disagree": 0}}, "all methods": {"on_each_member's_sign": {"agree": 1, "disagree": 1}, "on_each_pair's_order": {"agree": 1, "disagree": 0}}, "HSE06-D3(BJ) against r²SCAN+rVV10": {"on_each_member's_sign": {"agree": 2, "disagree": 0}, "on_each_pair's_order": {"agree": 1, "disagree": 0}, "mean_difference": 0.38, "mean_absolute_difference_as_percent_of_the_mean_size": 52.1, "mean_absolute_difference_in_changes_between_members_as_percent_of_their_mean_size": 61.1}, "rev-vdW-DF2 against r²SCAN+rVV10": {"on_each_member's_sign": {"agree": 2, "disagree": 0}, "on_each_pair's_order": {"agree": 1, "disagree": 0}, "mean_difference": 0.08, "mean_absolute_difference_as_percent_of_the_mean_size": 11.0, "mean_absolute_difference_in_changes_between_members_as_percent_of_their_mean_size": 11.1}, "RPBE against r²SCAN+rVV10": {"on_each_member's_sign": {"agree": 1, "disagree": 1}, "on_each_pair's_order": {"agree": 1, "disagree": 0}, "mean_difference": 0.595, "mean_absolute_difference_as_percent_of_the_mean_size": 81.5, "mean_absolute_difference_in_changes_between_members_as_percent_of_their_mean_size": 2.8}}}]}